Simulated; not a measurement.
{"formula": "CaNiCoF6", "space_group": "P4_2nm", "property": "refractive index and optical absorption", "method": {"name": "r²SCAN+U by independent particles, moved to HSE06's gap, without excitons, local fields, phonons or spin–orbit coupling", "program": "dft", "known_error": "We have no test on magnets, and in our tests on 54 other crystals with direct gaps over 1.2 eV, it missed the refractive index measured below the gap by 3% on average."}, "notes": ["In a magnet one shift for all transitions is crude, and those within an ion's own shell, which colour many such crystals, are missing.", "The onsets share the error of HSE06's gap. In our tests on 44 magnetic insulators of 3d metals, HSE06 missed the measured gap, mostly an edge of absorption, by 0.7 eV on average, and was usually too wide.", "The remaining notes are on the crystal's structure and ground state.", "In our tests on five chlorides and bromides, the gap in r²SCAN with a U was up to 1.5 eV too narrow. We have tested no fluoride, whose gap may be several eV too narrow.", "r²SCAN+U can choose the wrong magnetic order, or give one to a crystal that really has none."], "values": {"refractive_index_at_long_wavelengths": 1.5, "electronic_permittivity": 2.25, "refractive_index_at_589_nm": 1.51, "refractive_index_at_589_nm_by_polarisation": {"across c": 1.5, "along c": 1.53}, "birefringence_at_long_wavelengths": 0.024, "birefringence_at_589_nm": 0.025, "abbe_number": 74, "onset_of_direct_absorption_at_1_per_μm_eV": 6.37, "onset_above_band_gap_eV": 1.1, "onset_of_direct_absorption_at_10_per_μm_eV": 6.46, "direct_absorption_at_589_nm_per_μm": 0, "efficiency_of_an_ideal_solar_cell_0.5_μm_thick_by_direct_absorption_percent": 0.0}, "structure": {"cell": {"a": 4.86, "c": 9.736}, "sites": [["Ca", "2a", 0, 0, 0], ["Ni", "2a", 0, 0, 0.3329], ["Co", "2a", 0, 0, 0.6681], ["F", "4c", 0.1794, 0.1794, 0.4978], ["F", "4c", 0.2036, 0.2036, 0.1806], ["F", "4c", 0.2072, 0.2072, 0.8228]], "relaxed_in": "r²SCAN+U (U = 2.4 eV on Ni and 2.3 eV on Co)", "starting_structure": "a calculated one from the Alexandria database"}, "ground_state": {"method": "r²SCAN+U", "program": "dft", "energy_above_hull_meV_per_atom": 45, "magnetic_order": "ferrimagnetic"}, "notes_on_the_results": {"notes": ["Every transition is moved up by 1.18 eV, which makes the least direct gap 5.29 eV, as in HSE06. That is also its band gap, to within 0.02 eV.", "The transition across r²SCAN+U's least direct gap, at Γ, is forbidden or nearly so: its Kane energy 2|p|²/m is under 0.01 eV. No transition at that point up to 3.0 eV higher has a mean Kane energy of 1 eV.", "Direct absorption that is under 1 per μm, but can still matter in a thick piece, begins at the least direct gap of 5.29 eV.", "The polarisations' onsets lie close together: their spread, from where one reaches 1 per μm to where all do, is 0.02 eV.", "Up to 12 eV, the mean ε₂, smoothed, has peaks of 0.40 at 6.5 eV, 0.65 at 8.0 eV, 1.5 at 9.7 eV and 1.4 at 11.0 eV."]}, "run_times": {"this_property": ["HSE06 single point with band energies (18 atoms, 32 k-points, bands at 1 k-point, spin-polarised): 79 s on 16 vCPUs (AMD EPYC).", "r²SCAN+U single point with independent-particle optics, 2 runs (18 atoms, 192 k-points, spin-polarised): 42 s (1 k-point for the optics, 61 empty bands) and 6.9 min (82 empty bands) on 16 vCPUs (AMD EPYC).", "Together these used 2.4 vCPU-hours."]}}